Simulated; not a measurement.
{"formula": "Cu2HgGeS4", "space_group": "I-42m", "property": "core-level binding energy in X-ray photoemission", "of": {"line": "S 2p3/2"}, "method": {"name": "HSE06 without the valence electrons' spin–orbit coupling, with a core electron taken out of one atom in a supercell of 64 atoms, and the valence electrons relaxed (ΔSCF)", "program": "dft", "known_error": "In our tests without moments, this calculation in HSE06 missed 25 measured lines of B to Ti by 0.45 eV on average, mostly on the low side."}, "notes": ["The hole leaves the supercell charged. The DFT code adds 0.18 eV for its periodic images, with the electrons' permittivity of 10.4 to 10.8 that it gives in r²SCAN.", "Counted from the valence band's top, an energy tells as much of that top as of the atom's charge, and a spectrum that is counted from the Fermi level would lie higher.", "The energies are the calculation's own, with no measured line to set their scale. In the supercell, the DFT code's search for a lower state of the electrons was off. Satellites, vibrations and surfaces are left out.", "The remaining notes are on the crystal's structure and ground state.", "The ground state's two gaps alone don't show whether spin–orbit coupling has inverted the bands.", "r²SCAN puts Cu's and Ag's filled d levels too high, so such a compound's gap is typically 0.6 to 1.1 eV too narrow, and can close."], "structure": {"cell": {"a": 5.507, "c": 10.492}, "sites": [["Cu", "4d", 0, 0.5, 0.25], ["Hg", "2a", 0, 0, 0], ["Ge", "2b", 0, 0, 0.5], ["S", "8i", 0.2251, 0.2251, 0.365]], "relaxed_in": "r²SCAN", "starting_structure": "a measured one from the Crystallography Open Database"}, "values": {"binding_energy_from_the_valence_band_top_eV": 161.37, "counted_from": "the valence band's top"}, "ground_state": {"method": "r²SCAN", "program": "dft", "energy_above_hull_meV_per_atom": 0, "magnetic_order": "none"}, "notes_on_the_results": {"notes": ["The same calculation in plain r²SCAN gives 163.96 eV. Part of that difference is the core's own, and alike in all of the element's crystals."]}, "run_times": {"this_property": ["HSE06 single point (8 atoms, 72 k-points): 18 s on 16 vCPUs (AMD EPYC).", "r²SCAN DFPT permittivity and Born charges with their ground state (8 atoms, 200 k-points, 10×10×10 k-mesh for the density and further k-points of its own for the field's response): 38 s on 16 vCPUs (AMD EPYC).", "pydefect, image-charge correction: 2 s on 4 vCPUs (Intel Xeon).", "HSE06 ΔSCF core-level binding energy from a ground state and a spin-polarised core-hole run (64 atoms, 9 k-points): 40 min on 32 vCPUs (Intel Xeon).", "r²SCAN single point (8 atoms, 72 k-points): 6 s on 4 vCPUs (AMD EPYC).", "r²SCAN ΔSCF core-level binding energy from a ground state and a spin-polarised core-hole run (64 atoms, 9 k-points): 2.4 min on 16 vCPUs (AMD EPYC).", "Together these used 22 vCPU-hours."]}}